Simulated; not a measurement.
{"formula": "Ag2Zr(SeO3)2F2", "space_group": "Cmce", "property": "point defect", "of": {"defect": "Cl on O's site", "site": ["O", "8f", 0, 0.2353, 0.9161]}, "method": {"name": "r²SCAN supercell at one k-point, searched from several starting structures in PBEsol, corrected for its size, and set against HSE06's band edges", "program": "VASP 6.6.1, with our DFT code for the band edges and the permittivity, and pydefect 0.10.1 for the correction"}, "notes": ["The remaining notes are on the crystal's structure and ground state.", "r²SCAN puts Cu's and Ag's filled d levels too high, so such a compound's gap is typically 0.8 to 1.5 eV too narrow, and can close."], "caution": "Some of these results are doubtful; see the notes after them.", "values": {"host_band_gap_eV": 3.75, "stable_charges": [1, 0, -1], "transition_levels": [{"charges": "+1/0", "above_valence_band_eV": 1.36, "below_conduction_band_eV": 2.39}, {"charges": "0/-1", "above_valence_band_eV": 2.11, "below_conduction_band_eV": 1.65}], "formation_energy_with_fermi_level_at_valence_band_top_eV": {"+1": -0.14, "0": 1.22, "-1": 3.33, "-2": 7.46, "-3": 11.63}, "formation_energy_with_fermi_level_in_mid_gap_eV": 1.22, "growth_for_these_energies": {"chemical_potentials_from_elements_at_0_K_eV": {"Cl": -1.2, "O": -1.06}, "in_equilibrium_with": ["Cl₂ gas at 1000 K and 1 bar", "solid ZrF₄ from the Materials Project", "solid Zr(SeO₃)₂ (structure by analogy)", "solid Ag₂Se from the Materials Project"]}, "unpaired_electrons": {"+1": 0, "0": 1, "-1": 0}, "capture_of_a_carrier": {"charge_before": -1, "captures": "hole", "zero_phonon_line_eV": 2.11, "relaxation_energy_eV": 0.79, "mean_phonon_energy_meV": 60, "huang_rhys_factor": null, "classical_barrier_to_nonradiative_capture_eV": 0.55, "emission_peak_if_radiative_eV": 1.32, "emission_width_at_300_K_eV": 0.56}}, "structure": {"cell": {"a": 7.404, "b": 31.432, "c": 6.29}, "sites": [["Ag", "8d", 0.2204, 0, 0], ["Ag", "8e", 0.25, 0.2328, 0.25], ["Zr", "8e", 0.25, 0.1193, 0.25], ["Se", "8f", 0, 0.0756, 0.6623], ["Se", "8f", 0, 0.182, 0.8721], ["O", "8f", 0, 0.0243, 0.7364], ["O", "8f", 0, 0.2353, 0.9161], ["O", "16g", 0.183, 0.0741, 0.491], ["O", "16g", 0.1823, 0.1685, 0.0259], ["F", "8f", 0, 0.0933, 0.1215], ["F", "8f", 0, 0.1453, 0.3869]], "relaxed_in": "r²SCAN", "starting_structure": "a measured one from the Crystallography Open Database"}, "ground_state": {"method": "r²SCAN", "program": "our DFT code", "energy_above_hull_meV_per_atom": 0, "magnetic_order": "none"}, "notes_on_the_results": {"notes": ["Charges from +1 to −3 were calculated, in a supercell of 104 atoms whose images lie 9.7 Å apart. There, at one mean-value k-point, away from Γ, VASP relaxed 19 defect structures with PBEsol, and then, with r²SCAN, the best at each charge that the defect held. A relaxation stops, often at its first step in the second functional, once it is predicted to gain under 4 meV more in the first or 8 meV in the second, and that gain is counted. One that runs out of steps may have up to 50 meV left. The size correction (after Kumagai and Oba) uses a static permittivity of 8.8 to 10.7 by axis. Of three sites it is on the one that is lowest at a charge of +1, by 0.61 and 0.73 eV in PBEsol. Its other charges were started only there, and on another site its levels may differ. Of the four sites that O has, only three were calculated.", "Aligned by the mean electrostatic potential, HSE06's valence-band top lies 0.83 eV below r²SCAN's, and its conduction-band bottom 0.44 eV above r²SCAN's, whose gap is 2.48 eV with the supercell's settings. Unless it is said below, a deep level stays put while those edges move, so its depth changes by that edge's shift.", "At a charge of +1, it has 1 Se at 2.41 Å and 4 Ag at 2.69 to 2.97 Å, where O had 1 Se at 1.70 Å and 4 Ag at 2.35 to 2.80 Å, and lies 0.4 Å off the site. At a charge of 0, with one unpaired electron and 51% of the atoms' spin on one Se, it has 4 Ag at 2.55 to 2.71 Å and 1 Se at 2.98 Å, where O had 1 Se at 1.70 Å and 4 Ag at 2.35 to 2.80 Å, and lies 0.8 Å off the site. At a charge of −1, it has 4 Ag at 2.49 to 2.67 Å and 1 F at 2.96 Å, where O had 1 Se at 1.70 Å and 4 Ag at 2.35 to 2.80 Å (of which 1 Se is now 3.27 Å away), and lies 1.0 Å off the site.", "At a charge of −3 it or the atoms near it can rearrange, but the best such structure that was found misses being stable by 0.80 eV where it comes nearest: it has 4 Ag at 2.55 to 2.76 Å and 1 Se at 3.10 Å, where O had 1 Se at 1.70 Å and 3 Ag at 2.35 to 2.80 Å (of which 1 Se is now 3.26 Å away), and lies 1.0 Å off the site, and 3 O atoms have moved 0.8 to 1.0 Å off their sites.", "By these energies the crystal can't form from F₂ and O₂ at 1000 K and 1 bar (−1.09 eV for F and −1.10 eV for O), so the growth that needs the least of those gases is taken, whether or not it is the best.", "At a charge of −1 the defect can capture a hole from the valence-band top, which frees 2.11 eV. The atoms then move, by 5.4 amu^½ Å in mass-weighted distance, and give 0.79 eV to phonons, so the emission peaks at 1.32 eV. Of that relaxation, 0.20 eV is the correction for the cell's size, mostly for the ions' polarisation beyond it. The motion and its forces are only those within the cell. By the forces that set off that motion, the phonons' mean energy is 60 meV, and so the Huang–Rhys factor is 13. That makes the band 0.51 eV wide at half its height in the cold, and 0.56 eV at 300 K. The two states' parabolas cross 0.55 eV up, which is the classical barrier to capture without light. Any error in HSE06's gap passes into these energies. Stiff modes rule the phonons' mean energy, and far softer ones the atoms' motion, so that Huang–Rhys factor can't be trusted. The hole is taken from its band's edge, though by this method it first traps itself in this crystal, by 0.61 eV, which would lower the zero-phonon line by as much. In our tests in GaN, this method's emission peaks were 0.15 to 0.9 eV too low.", "With the Fermi level less than 0.14 eV above the valence-band top, or less than 0.42 eV below the conduction-band bottom, its energy is below zero, so it would form until it had pushed the Fermi level back. The supercell's shape and volume were held, and the strain around this Cl reaches its images, so the formation energies may be too high or too low.", "At a charge of −2, where it isn't stable, the last carriers may be the band's own, which only so small a cell holds near the defect. Only the nearest neighbours are listed, so longer bonds may be left out. HSE06 often makes so wide a gap too narrow, by a few tenths of an eV or, in the widest, by over 2 eV, so levels may lie further from one edge or both than is given, and one just inside the true gap may be missed. The edges' error also passes into the formation energies of charged states, and of those with a shallow or localised carrier."], "on_the_method": {"known_error": "Twenty donors' levels were 0.15 eV from measured ones on average, but the seven deeper than 0.1 eV were 0.4 off and the worst 1.4; formation energies were 0.5 eV off for Schottky and Frenkel pairs, nearly all in halides, and a like calculation of neutral oxygen vacancies was 0.8 eV off."}}, "run_times": {"this_property": ["Our DFT code, r²SCAN single point (52 atoms, 12 k-points): 22 s on 4 vCPUs (AMD EPYC).", "Our DFT code, HSE06 single point (52 atoms, 12 k-points): 2.9 min on 32 vCPUs (AMD EPYC).", "Our DFT code, r²SCAN single point with band energies (52 atoms, 32 k-points, bands at 4 k-points): 14 s on 16 vCPUs (AMD EPYC).", "Our DFT code, r²SCAN DFPT Γ-point phonons, permittivity and Born charges with their ground state (52 atoms, 32 k-points, further k-points of its own for the field's response): 7.3 min on 16 vCPUs (AMD EPYC).", "pydefect, finite-size charge corrections, 21 runs: 2 to 3 s each on 4 vCPUs (AMD EPYC), summing to 47 s.", "Its runs, timed or not, include those on the perfect crystal, and any on an element, but not those behind its hull of competing phases."]}}